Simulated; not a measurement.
{"material": "MoS₂ on WSe₂", "family": "stacked monolayers of transition-metal dichalcogenides", "design": {"first": "WSe2", "second": "MoS2"}, "what": "The band offsets of one monolayer on another. The barrier for an electron is the second sheet's conduction edge less the first's, and for a hole the first's valence edge less the second's. Where a sheet's two faces are of different elements, the one named last faces the other sheet. A polar sheet's free structure may be given either way up. No sheet's stability was tested. Structures are Cartesian, in Å.", "method": "Each free sheet is relaxed in r²SCAN+rVV10 within its structure type, after a rough relaxation in PBEsol. Its band edges against the vacuum are HSE06's, with r²SCAN's shift by spin–orbit coupling. A slightly strained common cell, relaxed in r²SCAN+rVV10, adds the dipole that joining makes. It stands for a twisted or incommensurate stack, on which the spacing and binding depend. The sheets' mixing of states and screening of each other are left out, as are excitons, and an alloy is one ordered cell. All is in VASP, without spin polarisation.", "check_against_measurements": {"summary": "Five measured barriers for electrons, all between dichalcogenides of Mo, W or Pt, were missed by 0.07 eV on average, and the difference between two that share a sheet by 0.13 eV, against 0.29 for predicting no change. Three are differences of excitons' energies that neglect their binding, so are probably too small (Baranowski 2017, Catanzaro 2023, Zhao 2024), one is converted from a valence offset (Li 2021, with Goryca 2019's gaps), and the only one from tunnelling spectra was missed by 0.26 eV (Zhang 2025). No polar sheet, no sheet of Zr, Hf or Pd, and no gap or binding energy was checked.", "properties": {"barrier for electrons": {"bar": "missed, with only five measured junctions and four independent changes, where it asks for six of each (their error in a change was 0.13 eV, against 0.29 for predicting none)", "least_change_taken_as_resolved": "0.3 eV"}}, "failed": {"barrier for holes": "an error in a change of 1.12 eV, against a bar of 0.35 and 1.07 for predicting no change, mostly through three doubtful measurements among nine"}}, "first": {"name": "WSe2", "formula": "WSe2", "structure_type": "trigonal prisms, like MoS₂", "edges_against_the_facing_vacuum_eV": {"r2SCAN": {"valence": -5.308, "conduction": -3.622}, "HSE06": {"valence": -5.493, "conduction": -3.472}, "HSE06_with_spin_orbit_shift": {"valence": -5.248, "conduction": -3.527}}, "edges_in_this_cell's_zone": ["K", "K"], "gap_eV": 1.72, "least_direct_gap_eV": 1.72, "vacuum_rise_from_far_to_facing_side_eV": -0.0, "before_relaxing": {"symbols": ["Se", "W", "Se"], "cell": [[3.3667, 0.0, 0.0], [-1.68335, 2.915648, 0.0], [0.0, 0.0, 17.362545]], "positions": [[-0.0, 1.943765, 7.0], [0.0, 0.0, 8.681272], [-0.0, 1.943765, 10.362545]]}, "relaxed": {"symbols": ["Se", "W", "Se"], "cell": [[3.304491, 0.0, 0.0], [-1.652245, 2.861773, 0.0], [0.0, 0.0, 17.333978]], "positions": [[-0.0, 1.907849, 7.0], [-0.0, 0.0, 8.666989], [-0.0, 1.907849, 10.333978]]}}, "second": {"name": "MoS2", "formula": "MoS2", "structure_type": "trigonal prisms, like MoS₂", "edges_against_the_facing_vacuum_eV": {"r2SCAN": {"valence": -6.111, "conduction": -4.344}, "HSE06": {"valence": -6.361, "conduction": -4.207}, "HSE06_with_spin_orbit_shift": {"valence": -6.286, "conduction": -4.212}}, "edges_in_this_cell's_zone": ["K", "K"], "gap_eV": 2.074, "least_direct_gap_eV": 2.074, "vacuum_rise_from_far_to_facing_side_eV": 0.0, "before_relaxing": {"symbols": ["S", "Mo", "S"], "cell": [[3.1571, 0.0, 0.0], [-1.57855, 2.734129, 0.0], [0.0, 0.0, 17.153204]], "positions": [[-0.0, 1.822753, 7.0], [0.0, 0.0, 8.576602], [-0.0, 1.822753, 10.153204]]}, "relaxed": {"symbols": ["S", "Mo", "S"], "cell": [[3.174149, 0.0, 0.0], [-1.587075, 2.748894, 0.0], [0.0, 0.0, 17.111484]], "positions": [[-0.0, 1.832596, 7.0], [-0.0, 0.0, 8.555742], [-0.0, 1.832596, 10.111484]]}}, "alignment": "type II, with electrons in MoS₂ and holes in WSe₂, 1.09 eV apart", "barriers_from_first_into_second_eV": {"electron": -0.633, "hole": 0.986}, "stack": {"principal_strains": [[-0.0001, -0.0001], [0.0001, 0.0001]], "spacing_A": 3.485, "rigid_binding_meV_per_A2": 17.66, "rise_of_second_sheet_by_the_dipole_eV": 0.052, "before_relaxing": {"symbols": ["Se", "W", "Se", "Se", "W", "Se", "Se", "W", "Se", "Se", "W", "Se", "Se", "W", "Se", "Se", "W", "Se", "Se", "W", "Se", "Se", "W", "Se", "Se", "W", "Se", "Se", "W", "Se", "Se", "W", "Se", "Se", "W", "Se", "S", "Mo", "S", "S", "Mo", "S", "S", "Mo", "S", "S", "Mo", "S", "S", "Mo", "S", "S", "Mo", "S", "S", "Mo", "S", "S", "Mo", "S", "S", "Mo", "S", "S", "Mo", "S", "S", "Mo", "S", "S", "Mo", "S", "S", "Mo", "S"], "cell": [[11.445824, 0.0, 0.0], [5.722912, 9.912376, 0.0], [0.0, 0.0, 23.784462]], "positions": [[4.769094, 4.956188, 7.0], [2.861456, 4.956188, 8.666989], [4.769094, 4.956188, 10.333978], [7.63055, 6.608251, 7.0], [5.722912, 6.608251, 8.666989], [7.63055, 6.608251, 10.333978], [10.492006, 8.260314, 7.0], [8.584368, 8.260313, 8.666989], [10.492006, 8.260314, 10.333978], [1.907638, 0.0, 7.0], [0.0, 0.0, 8.666989], [1.907638, 0.0, 10.333978], [4.769094, 1.652063, 7.0], [2.861456, 1.652063, 8.666989], [4.769094, 1.652063, 10.333978], [7.63055, 3.304126, 7.0], [5.722912, 3.304125, 8.666989], [7.63055, 3.304126, 10.333978], [10.492006, 4.956188, 7.0], [8.584368, 4.956188, 8.666989], [10.492006, 4.956188, 10.333978], [13.353462, 6.608251, 7.0], [11.445824, 6.608251, 8.666989], [13.353462, 6.608251, 10.333978], [4.769094, 8.260314, 7.0], [14.30728, 8.260313, 8.666989], [4.769094, 8.260314, 10.333978], [7.63055, 0.0, 7.0], [5.722912, 0.0, 8.666989], [7.63055, 0.0, 10.333978], [10.492006, 1.652063, 7.0], [8.584368, 1.652063, 8.666989], [10.492006, 1.652063, 10.333978], [1.907638, 3.304126, 7.0], [11.445824, 3.304125, 8.666989], [1.907638, 3.304126, 10.333978], [13.076496, 8.049068, 16.784462], [14.397168, 9.319885, 15.22872], [13.076496, 8.049068, 13.672978], [12.196048, 4.999106, 16.784462], [13.51672, 6.269924, 15.22872], [12.196048, 4.999106, 13.672978], [11.3156, 1.949145, 16.784462], [12.636272, 3.219962, 15.22872], [11.3156, 1.949145, 13.672978], [9.994928, 7.286578, 16.784462], [11.3156, 8.557395, 15.22872], [9.994928, 7.286578, 13.672978], [9.11448, 4.236616, 16.784462], [10.435152, 5.507433, 15.22872], [9.11448, 4.236616, 13.672978], [8.234032, 1.186654, 16.784462], [9.554704, 2.457471, 15.22872], [8.234032, 1.186654, 13.672978], [6.91336, 6.524087, 16.784462], [8.234032, 7.794904, 15.22872], [6.91336, 6.524087, 13.672978], [6.032912, 3.474126, 16.784462], [7.353584, 4.744943, 15.22872], [6.032912, 3.474126, 13.672978], [5.152464, 0.424164, 16.784462], [6.473136, 1.694981, 15.22872], [5.152464, 0.424164, 13.672978], [3.831792, 5.761597, 16.784462], [5.152464, 7.032414, 15.22872], [3.831792, 5.761597, 13.672978], [2.951344, 2.711635, 16.784462], [4.272016, 3.982452, 15.22872], [2.951344, 2.711635, 13.672978], [7.793808, 9.574049, 16.784462], [3.391568, 0.93249, 15.22872], [7.793808, 9.574049, 13.672978], [16.158064, 8.811559, 16.784462], [0.31, 0.17, 15.22872], [16.158064, 8.811559, 13.672978]]}, "relaxed": {"symbols": ["Se", "W", "Se", "Se", "W", "Se", "Se", "W", "Se", "Se", "W", "Se", "Se", "W", "Se", "Se", "W", "Se", "Se", "W", "Se", "Se", "W", "Se", "Se", "W", "Se", "Se", "W", "Se", "Se", "W", "Se", "Se", "W", "Se", "S", "Mo", "S", "S", "Mo", "S", "S", "Mo", "S", "S", "Mo", "S", "S", "Mo", "S", "S", "Mo", "S", "S", "Mo", "S", "S", "Mo", "S", "S", "Mo", "S", "S", "Mo", "S", "S", "Mo", "S", "S", "Mo", "S", "S", "Mo", "S"], "cell": [[11.445824, 0.0, 0.0], [5.722912, 9.912376, 0.0], [0.0, 0.0, 23.933618]], "positions": [[4.769102, 4.956321, 7.000481], [2.861527, 4.956157, 8.66828], [4.771117, 4.954276, 10.33617], [7.630661, 6.60835, 7.000198], [5.723491, 6.607394, 8.666942], [7.633975, 6.60841, 10.332795], [10.491984, 8.260297, 7.000424], [8.585153, 8.260711, 8.666845], [10.493652, 8.263287, 10.335483], [1.9076, 4e-05, 7.0], [-0.000665, -6e-06, 8.666487], [1.906786, 0.002256, 10.330473], [4.769006, 1.652121, 7.000499], [2.861473, 1.653221, 8.667187], [4.768981, 1.654384, 10.336518], [7.630656, 3.30417, 7.000573], [5.723311, 3.304143, 8.667624], [7.630787, 3.303363, 10.337463], [10.492125, 4.956225, 7.000569], [8.585035, 4.955738, 8.667667], [10.491915, 4.95701, 10.337327], [13.353451, 6.60825, 7.000584], [11.446109, 6.608338, 8.668478], [13.354063, 6.606827, 10.337372], [4.769135, 8.2603, 7.000095], [14.306685, 8.259719, 8.667665], [4.769466, 8.257084, 10.331602], [7.63055, -0.000114, 7.000515], [5.72292, 0.000601, 8.667671], [7.629477, -0.000941, 10.336601], [10.492084, 1.652022, 7.000293], [8.583578, 1.651781, 8.667464], [10.48824, 1.651065, 10.33394], [1.907598, 3.304222, 7.000479], [11.445321, 3.304415, 8.667995], [1.905484, 3.305046, 10.336131], [13.07619, 8.048546, 16.932689], [14.39648, 9.320641, 15.37656], [13.075703, 8.049399, 13.817645], [12.196243, 4.99969, 16.932546], [13.51627, 6.270289, 15.375906], [12.196407, 4.999623, 13.816865], [11.316257, 1.948532, 16.932137], [12.637218, 3.220525, 15.376397], [11.319441, 1.951005, 13.821992], [9.995019, 7.286724, 16.931975], [11.315616, 8.55678, 15.375849], [9.994222, 7.283925, 13.819918], [9.113905, 4.236229, 16.931993], [10.435242, 5.506846, 15.376009], [9.114346, 4.236746, 13.81798], [8.233495, 1.187316, 16.931846], [9.555084, 2.457789, 15.375814], [8.235002, 1.188527, 13.818258], [6.913447, 6.524176, 16.932193], [8.233733, 7.793876, 15.377346], [6.909021, 6.523361, 13.823064], [6.033334, 3.474286, 16.932817], [7.353079, 4.744379, 15.375681], [6.032444, 3.474218, 13.816763], [5.152498, 0.423939, 16.931682], [6.47316, 1.695208, 15.374975], [5.153667, 0.421495, 13.818987], [3.831757, 5.761319, 16.931552], [5.151397, 7.032835, 15.377181], [3.828992, 5.762874, 13.818876], [2.95116, 2.711739, 16.931948], [4.272433, 3.982554, 15.375557], [2.953594, 2.71068, 13.819969], [7.79336, 9.573505, 16.933618], [3.392248, 0.931951, 15.376756], [7.794301, 9.571462, 13.825654], [16.158748, 8.812023, 16.932868], [0.310342, 0.170406, 15.377781], [16.157438, 8.814769, 13.824548]]}}, "run_times": ["r²SCAN+rVV10 relaxation of a free sheet in VASP, on 10×10 k-points, 2 runs (3 atoms): 214 to 314 s each on 16 vCPUs (AMD EPYC, Intel Xeon).", "r²SCAN and HSE06 bands of a free sheet in VASP, on 18×18 k-points, 2 runs (3 atoms): 207 to 209 s each on 16 vCPUs (AMD EPYC, Intel Xeon).", "r²SCAN bands of a free sheet with spin–orbit coupling in VASP, on 36×36 k-points, 2 runs (3 atoms): 238 to 575 s each on 16 vCPUs (AMD EPYC).", "r²SCAN+rVV10 search for the stack's spacing in VASP, on 2×2 k-points (75 atoms): 1,772 s on 60 vCPUs (Intel Xeon).", "r²SCAN+rVV10 relaxation of the stack in VASP, on 2×2 k-points (75 atoms): 674 s on 60 vCPUs (Intel Xeon).", "r²SCAN+rVV10 energy and dipole of the stack in VASP, on 2×2 k-points (75 atoms): 407 s on 60 vCPUs (Intel Xeon).", "r²SCAN+rVV10 energy and dipole of the stack's lower sheet in VASP, on 2×2 k-points (36 atoms): 218 s on 60 vCPUs (Intel Xeon).", "r²SCAN+rVV10 energy and dipole of the stack's upper sheet in VASP, on 2×2 k-points (39 atoms): 831 s on 60 vCPUs (Intel Xeon)."]}